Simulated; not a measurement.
{"formula": "Ba2Ca2BiSbO", "space_group": "I4mm", "property": "large polarons", "method": {"name": "r²SCAN+rVV10, by Fröhlich's model and Feynman's solution of it, from the band masses, the Born charges and the vibrations at Γ, with the response to a field in r²SCAN", "program": "dft", "known_error": "In our tests on six simple semiconductors and halides, the electrons' coupling lay within 20% of the value that follows from measurements in five (listed by Devreese, arXiv:cond-mat/0004497) and was half of it in CuCl (whose measured phonon we took from memory), and holes, edges of d or f bands and compounds of Pb, Bi or Po weren't tested."}, "notes": ["Spin–orbit coupling is left out. Where an edge is made of the levels of Bi or Sb, other than s levels, it can change that carrier's mass severalfold, and the other values change with the mass.", "Masses are in electron masses, at the polar phonons' energy from each band edge, and α is the Fröhlich coupling. The model leaves out short-range forces, which can trap a carrier whatever its α.", "Here k is in the reciprocal vectors of the cell that is given.", "The remaining notes are on the crystal's structure and ground state.", "The ground state's two gaps alone don't show whether spin–orbit coupling has inverted the bands.", "Without spin–orbit coupling, the gap in r²SCAN+rVV10 of a compound of Pb, Bi or Po can be far wider than the real one, as it is in PbTe and Bi₂Te₃.", "With spin–orbit coupling a gap in r²SCAN+rVV10 is usually too narrow, unless the bands are inverted, so it needn't be nearer the real one than the gap without."], "caution": "Some of these results are doubtful; see the notes after them.", "values": {"electron_frohlich_coupling": 0.823, "electron_polaron_binding_meV": 19, "electron_polaron_mass_m_e": 0.21, "hole_frohlich_coupling": 1.04, "hole_polaron_binding_meV": 24, "hole_polaron_mass_m_e": 0.29, "mean_longitudinal_polar_phonon_meV": 23}, "structure": {"cell": {"a": 4.908, "c": 17.73}, "sites": [["Ba", "2a", 0, 0, 0], ["Ba", "2a", 0, 0, 0.3293], ["Ca", "4b", 0, 0.5, 0.1623], ["Bi", "2a", 0, 0, 0.7914], ["Sb", "2a", 0, 0, 0.5368], ["O", "2a", 0, 0, 0.1616]], "relaxed_in": "r²SCAN+rVV10", "starting_structure": "a calculated one from the Open Quantum Materials Database"}, "ground_state": {"method": "r²SCAN+rVV10", "program": "dft", "energy_above_hull_meV_per_atom": 1, "magnetic_order": "none"}, "notes_on_the_results": {"notes": ["ε∞ is 8.45 and ε₀ is 20.5, and 1/ε∞ − 1/ε₀, as a mean over directions, is 0.0700. The longitudinal polar modes that screen most lie between 13 and 40 meV. One mean stands for them only roughly.", "Electrons, at the zone-boundary point k = (0, 0, 1): the conductivity mass is 0.18, and α uses ⟨√m⟩² = 0.21. Summed over the polar modes, α is 0.82, and with a mean phonon of 23 meV the length √(ħ/2mω) is 28.4 Å. The polaron is bound by 19.1 meV, and its mass is 0.21. With the band's anisotropy, the coupling adds to the polaron's mass, to first order, as α = 0.96 would in a round band. By direction and band, the masses run from about 0.12 to 1.1 or more, so one mass stands for them only roughly.", "Holes, at the zone-boundary point k = (0, 0, 1): the conductivity mass is 0.23, and α uses ⟨√m⟩² = 0.33, over 2 bands. Summed over the polar modes, α is 1.04, and with a mean phonon of 23 meV the length √(ħ/2mω) is 22.6 Å. The polaron is bound by 24.1 meV, and its mass is 0.29. With the band's anisotropy, the coupling adds to the polaron's mass, to first order, as α = 1.25 would in a round band. By direction and band, the masses run from about 0.091 to 2.6 or more, so one mass stands for them only roughly. The band is no ellipsoid, and by a rough estimate its warping could change the polaron's mass by a tenth to a fifth.", "Each band within 0.12 eV of an edge is calculated out to 0.4 Å⁻¹ from it, and interpolated smoothly between the calculated directions. The conductivity mass is from the carriers' mean squared speed in those bands, by Boltzmann's weights. Their kT is set to two fifths of the phonons' energy, so that a parabolic band's current would be carried at that energy.", "For the coupling and the range of masses, a band is taken as a parabola in each direction, which understates α and the polaron's mass where it flattens further out. Where it doesn't reach the phonons' energy, the parabola is fitted where it comes nearest to that, and is rough. In the coupling, a split-off band counts by its Boltzmann factor at 300 K, or is left out if it's over 0.04 eV away and flat in some direction. A polaron's mass is the conductivity mass times the factor that Feynman's whole solution gives for the ellipsoid that best fits its band.", "With so narrow a calculated gap, ε∞ and a light band's mass can be far off, and the polarons' values with them.", "Spin–orbit coupling more than halves the gap in r²SCAN+rVV10, so these values, which leave it out, may be far off."]}, "run_times": {"this_property": ["r²SCAN+rVV10 finite-difference Γ-point phonons with their ground state (7 atoms, 243 k-points): 75 s on 16 vCPUs (AMD EPYC).", "r²SCAN DFPT permittivity and Born charges with their ground state (7 atoms, 243 k-points, further k-points of its own for the field's response): 44 s on 16 vCPUs (AMD EPYC).", "r²SCAN+rVV10 single point with band energies (7 atoms, 100 k-points, bands at 49 k-points): 17 s on 4 vCPUs (AMD EPYC).", "r²SCAN+rVV10 single point with band energies (7 atoms, 100 k-points, bands at 169 k-points): 17 s on 4 vCPUs (Intel Xeon).", "Together these used 34 vCPU-minutes."]}}